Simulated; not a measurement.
{"formula": "BaSe3", "space_group": "P-42_1m", "property": "point defect", "of": {"defect": "As on Se's site", "site": ["Se", "2c", 0, 0.5, 0.1713]}, "method": {"name": "r²SCAN+rVV10 supercell at one k-point, searched from several starting structures in PBEsol, corrected for its size, and set against HSE06's band edges", "program": "VASP 6.6.1, with our DFT code for the band edges and the permittivity, and pydefect 0.10.1 for the correction", "known_error": "Twenty-four acceptors' levels were 0.26 eV from measured ones on average, and mostly too deep, and localised holes were up to 0.8 eV too deep; formation energies were 0.5 eV off for Schottky and Frenkel pairs, nearly all in halides, and a like calculation of neutral oxygen vacancies was 0.8 eV off."}, "notes": ["Charges from +1 to −1 were calculated, in a supercell of 48 atoms whose images lie 10.3 Å apart. There, at one mean-value k-point, away from Γ, VASP relaxed 13 defect structures with PBEsol, and then, with r²SCAN+rVV10, the best at each charge that the defect held. A relaxation stops, often at its first step in the second functional, once it is predicted to gain under 4 meV more in the first or 8 meV in the second, and that gain is counted. One that runs out of steps may have up to 50 meV left. The size correction (after Kumagai and Oba) uses a static permittivity of 12.3 to 13.9 by axis. Of two sites it is on the one that is lowest at a charge of −1, by 1.08 eV in PBEsol. Its other charges were started only there, and on another site its levels may differ.", "The remaining notes are on the crystal's structure and ground state.", "The gap in r²SCAN+rVV10 is typically 20 to 30% too narrow, by our tests."], "caution": "Some of these results are doubtful; see the notes after them.", "structure": {"cell": {"a": 7.297, "c": 4.233}, "sites": [["Ba", "2a", 0, 0, 0], ["Se", "2c", 0, 0.5, 0.1713], ["Se", "4e", 0.1917, 0.6917, 0.4848]], "relaxed_in": "r²SCAN+rVV10", "starting_structure": "a measured one from the Crystallography Open Database"}, "values": {"host_band_gap_eV": 1.91, "stable_charges": [1, 0, -1], "transition_levels": [{"charges": "+1/0", "above_valence_band_eV": null, "below_conduction_band_eV": null}, {"charges": "0/-1", "above_valence_band_eV": 0.86, "below_conduction_band_eV": 1.05, "kind": "hole localised at the defect"}], "formation_energy_with_fermi_level_at_valence_band_top_eV": {"+1": 0.37, "0": 0.87, "-1": 1.74}, "formation_energy_with_fermi_level_in_mid_gap_eV": 0.78, "growth_for_these_energies": {"favours_the_defect": "most", "chemical_potentials_from_elements_at_0_K_eV": {"As": -0.5, "Se": -0.14}, "in_equilibrium_with": ["solid BaSe from the Materials Project", "solid Ba₂As₂Se₅ from the Materials Project"]}, "unpaired_electrons": {"+1": 0, "0": 1, "-1": 0}}, "ground_state": {"method": "r²SCAN+rVV10", "program": "our DFT code", "energy_above_hull_meV_per_atom": 0, "magnetic_order": "none"}, "notes_on_the_results": {"notes": ["Aligned by the mean electrostatic potential, HSE06's valence-band top lies 0.35 eV below r²SCAN+rVV10's, and its conduction-band bottom 0.29 eV above r²SCAN+rVV10's, whose gap is 1.28 eV with the supercell's settings. Unless it is said below, a deep level stays put while those edges move, so its depth changes by that edge's shift.", "The level (+1/0) isn't settled, since if the localised hole comes out too deep, it comes out too near the valence band. The crossing (+1/−1) doesn't depend on that, and lies 0.68 eV above the valence-band top. At the level (0/−1) the hole is localised on a single As (one with 3 Se neighbours). Its energy is taken from the orbital that it empties, in the distorted cell with that orbital filled, since r²SCAN would spread it out, and moves with the valence-band top from r²SCAN to HSE06. In our tests holes that spread this far over their neighbours came out 0.2 to 0.3 eV too deep in a cell of the usual size.", "At a charge of −1, it has 3 Se at 2.38 to 2.55 Å, where Se had 2 Se at 2.38 Å, and lies 0.5 Å off the site. At a charge of +1, it has 3 Se at 2.30 to 2.53 Å, where Se had 2 Se at 2.38 Å, and lies 1.0 Å off the site. At a charge of 0 the defect has the localised hole. 37% of its orbital is on one As, with 28% in all on two Se nearby. The As's 3 bonds to Se, of 2.38 to 2.55 Å, change by between −0.03 and +0.96 Å. The As moves 0.68 Å relative to those neighbours. A bond breaks between one As and one Se, which part from 2.55 to 3.51 Å.", "The following capture's numbers are only for information, and aren't settled, since the carrier is loosely trapped, and in GaN such a one's emission came out 0.8 eV too low. At a charge of 0 the defect can capture an electron from the conduction-band bottom, which frees 1.05 eV. The atoms then move, by 7.5 amu^½ Å in mass-weighted distance, and give 0.46 eV to phonons, so the emission peaks at 0.59 eV. Of that relaxation, 0.15 eV is the correction for the cell's size, mostly for the ions' polarisation beyond it. The motion and its forces are only those within the cell. By the forces that set off that motion, the phonons' mean energy is 16 meV, and so the Huang–Rhys factor is 29. That makes the band 0.20 eV wide at half its height in the cold, and 0.37 eV at 300 K. The two states' parabolas cross 0.19 eV up, which is the classical barrier to capture without light. Any error in HSE06's gap passes into these energies.", "These numbers aren't settled, and are only for information. Counted from the valence-band top, the runs put the level (+1/0) at 0.51 eV.", "With the Fermi level less than 0.18 eV below the conduction-band bottom its energy is below zero, so it would form until it had pushed the Fermi level back.", "The charge 0 is stable by only 0.18 eV, which is within this method's error, so it may not be stable at all. Only the nearest neighbours are listed, so longer bonds may be left out.", "The remaining notes are on the crystal's structure and ground state.", "Learned potentials relaxed some other structures of this formula and put them higher, and DFT didn't calculate them, so one may still be lower."]}, "run_times": {"this_property": ["Our DFT code, r²SCAN single point, 2 runs (8 atoms): 6 s (48 k-points) and 14 s (160 k-points) on 4 vCPUs (Intel Xeon 6975P-C).", "Our DFT code, r²SCAN single point with band energies, 5 runs (8 atoms): from 6 s (48 k-points, bands at 6 k-points) to 34 s (48 k-points, bands at 47 k-points) on 4 vCPUs, summing to 68 s.", "Our DFT code, HSE06 single point with band energies (8 atoms, 64 k-points, bands at 1 k-point): 53 s on 16 vCPUs (AMD EPYC).", "Our DFT code, r²SCAN DFPT Γ-point phonons, permittivity and Born charges with their ground state (8 atoms, 90 k-points, further k-points of its own for the field's response): 52 s on 16 vCPUs (AMD EPYC).", "pydefect, finite-size charge corrections, 40 runs: 2 to 3 s each on 4 vCPUs, summing to 86 s.", "Its runs, timed or not, include those on the perfect crystal, and any on an element, but not those behind its hull of competing phases."]}}